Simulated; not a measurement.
{"formula": "Sc2(CN2)3", "space_group": "R-3c", "property": "point defect", "of": {"defect": "Hf on Sc's site"}, "method": {"name": "DD-RSH-CAM supercell at one k-point, with the atoms held where r²SCAN left them after a search in PBEsol, and corrected for its size", "program": "VASP 6.6.1, with our DFT code for the band gap and the permittivities, and pydefect 0.10.1 for the correction", "known_error": "Seventeen donors' levels were 0.19 eV from measured ones on average, but the six deeper than 0.1 eV were 0.4 off and the worst 1.7."}, "notes": ["Charges from +1 to −3 were calculated, in a supercell of 66 atoms whose images lie 10.2 Å apart. There, at one mean-value k-point, away from Γ, VASP relaxed 19 defect structures with PBEsol, and then, with r²SCAN, the best at each charge that the defect held. A relaxation stops, often at its first step in the second functional, once it is predicted to gain under 4 meV more in the first or 8 meV in the second, and that gain is counted. One that runs out of steps may have up to 50 meV left. The size correction (after Kumagai and Oba) uses a static permittivity of 7.6 to 18.4 by axis.", "VASP then ran DD-RSH-CAM on four of the defect's structures and on the perfect cell, with the atoms held. Those are the states that were stable in r²SCAN or might become so, with any other spin that lay lowest in PBEsol but that neither of the two could hold, and the hybrid hasn't tested any other charge. The valence-band top is the perfect cell's highest level, moved by r²SCAN's step from its k-point to the true top, and the gap of 6.0 eV is DD-RSH-CAM's by our DFT code. DD-RSH-CAM's share of exact exchange falls from 100% at short range to 23% at long range, which is the inverse of the crystal's electronic permittivity, and is half way between at 0.4 Å.", "Where Hf has a partly filled d or f shell, its levels are less sure, since its structures and spins come from semilocal functionals, and a hybrid too can misplace such a shell.", "Each charge's spin was chosen at a k-point that splits degenerate levels, and in PBEsol unless another came close there, so a higher one may be the true one. Only the nearest neighbours are listed, so longer bonds may be left out.", "Spin–orbit coupling is left out, though it is strong in the 5d shell of Hf, so any level or spin that involves that shell is less sure.", "The remaining notes are on the crystal's structure and ground state.", "The gap in r²SCAN is typically 20 to 30% too narrow, by our tests."], "caution": "Some of these results are doubtful; see the notes after them.", "structure": {"cell": {"a": 5.958, "c": 28.96}, "sites": [["Sc", "12c", 0, 0, 0.1649], ["C", "18e", 0.3026, 0, 0.25], ["N", "36f", 0.0011, 0.4021, 0.957]], "relaxed_in": "r²SCAN", "starting_structure": "a calculated one from the Materials Project"}, "values": {"host_band_gap_eV": 5.98, "stable_charges": null, "transition_levels": [{"charges": "+1/-1", "above_valence_band_eV": null, "below_conduction_band_eV": null}, {"charges": "-1/-2", "above_valence_band_eV": null, "below_conduction_band_eV": null}]}, "ground_state": {"method": "r²SCAN", "program": "our DFT code", "energy_above_hull_meV_per_atom": 0, "magnetic_order": "none"}, "notes_on_the_results": {"notes": ["As the Fermi level rises through the gap, the defect's charge seems to go from +1 to −1, then −2. (+1/−1) isn't settled: at a charge of 0, the search for a trapped electron found only one that has at most a quarter of its orbital on any one atom, and whose depth this method can't give. Such a carrier can still be a small polaron that one atom shares with its neighbours. By r²SCAN or r²SCAN+rVV10, with the self-interaction taken out, most that we examined had over two thirds of their orbital on seven atoms. Whatever that state's energy, the charges +1 and −1 cross 4.78 eV above the valence-band top and 1.20 eV below the conduction-band bottom, so the donor level is at least that deep. The charge of −1 may not be stable at all, since the state at a charge of 0 may lie lower. (−1/−2) isn't settled, and came out 5.57 eV above the valence-band top and 0.40 eV below the conduction-band bottom.", "Counting from the valence-band top, the study from r²SCAN's energies, in HSE06's gap of 4.7 eV, has (+1/−1) unsettled at 3.83 eV; (−1/−2) at 4.39 eV. That puts (−1/−2) 0.28 eV below HSE06's conduction-band bottom. Not all of that study's levels are settled.", "At a charge of +1, it has 6 N at 2.13 to 2.18 Å, where Sc had 6 N at 2.18 to 2.23 Å. At a charge of −1, it has 6 N at 2.14 to 2.39 Å and 1 C at 2.25 Å, where Sc had 6 N at 2.18 to 2.23 Å, and lies 0.4 Å off the site. At a charge of −2, with one unpaired electron and 54% of the atoms' spin on one Hf and one Sc, it has 6 N at 2.13 to 2.44 Å and 1 C at 2.22 Å, where Sc had 6 N at 2.18 to 2.23 Å, and lies 0.4 Å off the site.", "At a charge of −3, DD-RSH-CAM leaves a force of 1.1 eV/Å, net of any in the perfect cell, on an atom of a localised state that misses being stable by 0.08 eV, so that state might gain up to some tenths of an eV by relaxing."]}, "run_times": {"this_property": ["Our DFT code, r²SCAN DFPT permittivity and Born charges with their ground state (22 atoms, 32 k-points, further k-points of its own for the field's response): 14 s on 16 vCPUs (AMD EPYC).", "Our DFT code, RPA@r²SCAN dielectric matrix at one q-point with its ground state (22 atoms, 4 k-points, 1,238 empty bands, 150 eV screening cutoff): 23 s on 16 vCPUs (AMD EPYC).", "Our DFT code, DD-RSH-CAM single point (22 atoms, 25 k-points): 26 s on 16 vCPUs (AMD EPYC).", "Our DFT code, DD-RSH-CAM's screened stand-in single point with band energies (22 atoms, 25 k-points, bands at 6 k-points): 1.9 min on 16 vCPUs (AMD EPYC).", "Our DFT code, r²SCAN single point (22 atoms, 32 k-points): 6 s on 4 vCPUs (AMD EPYC 9R45).", "Our DFT code, HSE06 single point with band energies (22 atoms, 25 k-points, bands at 6 k-points): 93 s on 16 vCPUs (AMD EPYC).", "Our DFT code, r²SCAN single point with band energies (22 atoms, 64 k-points, bands at 4 k-points): 9 s on 4 vCPUs (AMD EPYC).", "Our DFT code, r²SCAN DFPT Γ-point phonons, permittivity and Born charges with their ground state (22 atoms, 32 k-points, further k-points of its own for the field's response): 82 s on 4 vCPUs (Intel Xeon 6975P-C).", "pydefect, finite-size charge corrections, 32 runs: 2 to 6 s each on 4 vCPUs (AMD EPYC), summing to 88 s.", "Its runs, timed or not, include those on the perfect crystal, and the semilocal search for the defect's structures."]}}